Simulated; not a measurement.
{"formula": "Ti2Nb8Rh", "space_group": "C2/m", "property": "Bader charges", "method": {"name": "r²SCAN, with Bader's analysis of the density", "program": "our DFT code", "known_error": "In our tests on over 100 crystals, our DFT code's and VASP's mean charges of an element differed by 0.01 e in the median, and by about 0.3 e at most, in perchlorates, where our DFT code's match a calculation with all the electrons."}, "notes": ["Sites are numbered by element in the order of the structure's list, and are given only where an element's atoms differ by 0.05 e or more.", "A Bader charge is not an oxidation state: in a salt it's usually smaller, and in an alloy it also counts how the atoms share the space.", "Our own script averages the atoms' charges, and gives any maximum of the density on a bond between two like atoms of a non-metal or metalloid to those atoms.", "Electrons between the atoms, as in an electride, count as an atom's unless the density has a maximum there."], "structure": {"cell": {"a": 15.348, "b": 4.635, "c": 5.359, "beta": 89.93}, "sites": [["Ti", "4i", 0.3638, 0, 0.1875], ["Nb", "4i", 0.0895, 0, 0.5492], ["Nb", "4i", 0.1795, 0, 0.0925], ["Nb", "4i", 0.2711, 0, 0.6446], ["Nb", "4i", 0.454, 0, 0.7226], ["Rh", "2a", 0, 0, 0]], "relaxed_in": "r²SCAN", "starting_structure": "a calculated one from the Alexandria database"}, "values": {"mean_charges_e": {"Ti": 0.9, "Nb": -0.02, "Rh": -1.66}, "charges_of_unlike_sites_e": {"Nb1": 0.03, "Nb2": -0.04, "Nb3": -0.16, "Nb4": 0.11}, "mean_basin_volumes_Å3": {"Ti": 11.9, "Nb": 18.1, "Rh": 21.9}}, "ground_state": {"method": "r²SCAN", "program": "our DFT code", "energy_above_hull_meV_per_atom": 105, "magnetic_order": "none"}, "run_times": {"this_property": ["Our DFT code, r²SCAN single point with Bader charges (11 atoms, 480 k-points): 28 s on 16 vCPUs (Intel Xeon)."]}}